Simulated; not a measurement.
{"formula": "InRh3O6", "space_group": "Cmmm", "property": "orbital make-up of the electronic states", "method": {"name": "r²SCAN, with Löwdin's projections of the states", "program": "our DFT code", "known_error": "In our tests on 61 crystals, our DFT code and VASP agreed within 0.05 eV on a centre and 1 point on a share nine times in ten, but another choice of orbitals often changes a share by 10 to 60% of itself, and typically moves a centre by 0.1 eV, or by 0.3 for an early metal's d and 0.7 for a metal's p."}, "notes": ["Our DFT code projects the states on free atoms' orbitals, made orthogonal by Löwdin's method, and our own script averages over energy, so counts and shares are approximate.", "A shell's centre is the mean energy of the middle 80% of its filled states, over all its element's atoms, and its marks are the means around their 10% and 90% points. Its count includes its share of the bonds, so a formally empty shell has one too.", "What a shell has below the lowest energy that is counted, as in the 2s bands of N, O and F, is left out, so its count can be short.", "Energies are from the Fermi level, and states are counted down to −12 eV, or −17 for In 5s. A shell may have gaps between its marks, so its centre is a mean and needn't be a level. Weight in a distant band can pull a mark far out, and the centre too.", "Densities of states are of both spins, and are converged to about 5%, except beside narrow peaks and in dips. Those at the Fermi level are averaged over about 0.1 eV, so beside a steep edge they take in its tail.", "The rest of the states lies in shells that aren't named, such as most elements' outer s, or in no orbital, as between the atoms. Most metals' empty p shells aren't projected on, so their neighbours' counts and shares take in part of that weight.", "These states are calculated without spin–orbit coupling, which would split In 5p.", "The remaining notes are on the crystal's structure and ground state.", "Without a U, r²SCAN can turn an insulating oxide or halide with moments into a metal.", "r²SCAN can give a metal moments that are too large, or that the real one lacks, and can choose the wrong order."], "caution": "The crystal's structure or ground state is in some doubt; see the notes after the results.", "values": {"filled_shells": {"In 5s": {"electrons_per_atom": 0.7, "centre_eV": -5.17, "lower_mark_eV": -7.4, "upper_mark_eV": -0.6}, "In 5p": {"electrons_per_atom": 0.7, "centre_eV": -4.78, "lower_mark_eV": -6.9, "upper_mark_eV": -0.8}, "Rh 4d": {"electrons_per_atom": 7.2, "centre_eV": -2.3, "lower_mark_eV": -6.4, "upper_mark_eV": -0.3}, "O 2p": {"electrons_per_atom": 4.8, "centre_eV": -4.35, "lower_mark_eV": -6.8, "upper_mark_eV": -1.3}}, "states_at_the_fermi_level_per_eV_per_atom": 0.47, "mean_states_per_eV_per_atom_in_ranges_from_the_fermi_level": {"−1.5 to 0 eV": 1.1, "−0.3 to 0 eV": 1.34, "0 to 0.3 eV": 0.17, "0 to 1.5 eV": 0.13}, "shares_at_the_fermi_level_percent": {"Rh 4d": 67, "O 2p": 28, "In 5p": 1, "the rest": 3}, "states_at_the_fermi_level_per_eV_per_atom_of_its_element": {"In 5s": 0.017, "In 5p": 0.064, "Rh 4d": 1.04, "O 2p": 0.22}}, "structure": {"cell": {"a": 7.108, "b": 10.045, "c": 3.16}, "sites": [["In", "2a", 0, 0, 0], ["Rh", "2b", 0.5, 0, 0], ["Rh", "4f", 0.25, 0.25, 0.5], ["O", "4j", 0, 0.1511, 0.5], ["O", "8p", 0.2019, 0.3697, 0]], "relaxed_in": "r²SCAN", "starting_structure": "a calculated one from the Alexandria database"}, "ground_state": {"method": "r²SCAN", "program": "our DFT code", "energy_above_hull_meV_per_atom": 9, "magnetic_order": "antiferromagnetic"}, "notes_on_the_results": {"notes": ["Within 1.5 eV of the Fermi level the density of states, per eV and atom and averaged over about 0.1 eV, is highest (1.51) at −0.20 eV. It stays above half of that from −1.38 to −0.03 eV. Within 1.5 eV of the Fermi level it is lowest (0.000) at the upper end of that range.", "The remaining notes are on the crystal's structure and ground state.", "The ground state leaves out spin–orbit coupling, which is strong on Rh, and can change or remove the moments, and with them the order and any gap."]}, "run_times": {"this_property": ["Our DFT code, r²SCAN single point with density of states (40 atoms, 96 k-points, 768-point k-mesh for the density of states, spin-polarised): 13 min on 16 vCPUs (Intel Xeon)."]}}